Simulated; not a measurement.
{"formula": "RbNaTeF6", "space_group": "P312", "property": "spin–orbit splittings at the band edges", "method": {"name": "r²SCAN with spin–orbit coupling", "program": "dft", "known_error": "In our tests on 11 semiconductors with no atom heavier than tellurium, r²SCAN's split-off energies were typically 5% under the measured ones (in Carrier and Wei, arXiv:cond-mat/0403409), while its gaps are usually too narrow, and its spin splittings have had only one test against measurement (Sakano et al., arXiv:1205.3005)."}, "notes": ["The bands, and so the gap, were made self-consistent with spin–orbit coupling, with no atom moved.", "Coordinates of k are in the reciprocal axes of the conventional cell.", "The remaining notes are on the crystal's structure and ground state.", "The gap of a halide in r²SCAN is typically 25 to 35% too narrow, by our tests.", "With spin–orbit coupling a gap in r²SCAN is usually too narrow, so it needn't be nearer the real one than the gap without."], "structure": {"cell": {"a": 5.921, "c": 5.852}, "sites": [["Rb", "1a", 0, 0, 0], ["Na", "1d", "1/3", "2/3", 0.5], ["Te", "1f", "2/3", "1/3", 0.5], ["F", "6l", 0.3882, 0.0277, 0.6973]], "relaxed_in": "r²SCAN", "starting_structure": "a calculated one from the Alexandria database"}, "values": {"r²SCAN_gap_without_the_coupling_eV": 4.41, "r²SCAN_gap_with_the_coupling_eV": 4.27, "valence_top_at": "near k = (0.67, −0.33, 0.17)", "conduction_bottom_at": "A", "valence_spin_splitting_meV": 4, "conduction_spin_splitting_meV": 0, "conduction_spin_splitting_coefficient_α_eV_Å": "under 0.05"}, "ground_state": {"method": "r²SCAN", "program": "dft", "energy_above_hull_meV_per_atom": 99, "magnetic_order": "none"}, "notes_on_the_results": {"notes": ["Without the coupling, the conduction edge at A has three levels within 1.10 eV. With it, the second pair of levels there lies 1.05 eV higher than the first, and the third 1.52 eV higher. The closest fit to one threefold level has a split-off energy of 797 meV. That doesn't count as a value, since levels so far apart may be unrelated, and fit by chance.", "Without the coupling, the valence edge isn't a threefold level that lies clear of the other bands, so it gets no split-off energy.", "Spins at the valence edge: the band's two branches lie 3.7 meV apart. The edge is a valley away from the k-points at which time reversal makes them meet, so it has no linear coefficient.", "Spins at the conduction edge: the band's two branches lie within 1 meV of each other. Near A they have no splitting that is linear in k, or one with a coefficient under 0.05 eV Å. The fit gives about 0.030, which is too small to be resolved here."]}, "run_times": {"this_property": ["r²SCAN+SOC single point with band energies (9 atoms, 4×4×4 k-mesh, with a search for the band edges over many further k-points): 19 s on 16 vCPUs (Intel Xeon)."]}}